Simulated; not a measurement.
{"material": "Au(111) on Sc-ended ScB₂(0001) (aluminium diboride structure)", "family": "metal films on borides", "design": {"metal": "Au(111)", "substrate": "ScB2(0001):Sc"}, "interface": "Au(111) on Sc-ended ScB₂(0001) (aluminium diboride structure)", "metal_structure": "fcc", "model": "A clean film on a clean face, at 0 K. It is strained to a common cell with at least six of its atoms to a layer, and never to a smaller one or a multiple of that, even where the two lattices match, so it usually meets the face at many different sites. The work of adhesion is the work to part them, or twice the metal's surface energy if that is less. The contact angle follows from it by the Young–Dupré equation.", "method": "r²SCAN+rVV10 with PAW at 450 eV, in the DFT code. The learned potential PET-MAD searched for the face's reconstruction and the film's placing, and DFT relaxed the lowest that it found, with the ceramic's lower half held and the film's outer layers rigid. There is no dipole correction. The metal's surface energy is for the film's own strain, by r²SCAN+rVV10, with its own PAW datasets and a smooth cutoff centred on 420 eV. The crystal was strained in the plane as the film is, and its planes' spacing was relaxed. A slab of eight such planes, with one cell in the plane and so no room to reconstruct, was relaxed, and counted from that crystal. With no strain that method gives 1.21 J/m², against 1.22 at 450 eV in the DFT code. Each material's crystal, the ceramic's surface energy and an insulator's band edges were calculated once beforehand, and aren't among this design's timed runs. The crystals and edges are from the DFT code, and a surface energy whose method isn't given above is from the DFT code.", "check_against_measurements": {"summary": "The work of adhesion was compared with published wetting, mostly read at second hand (Samsonov 1973, Passerone 2006 and 2007, and others). Nearly all is of liquid drops, whose works were divided by 0.78, the median ratio of the liquids' measured tensions to the calculated surface energies. On 18 pairs, changes were 1.21 J/m² off, against 1.36 for predicting none. All 18 were calculated to wet fully, though 13 were measured at over 90°, perhaps on oxidised faces. Each value is then twice the metal's surface energy, whatever the substrate. With one disputed pair, Cu on TiB₂, the method is no better than predicting no change. The height is unchecked. Those pairs are all on TiB₂, ZrB₂ and HfB₂, so the other borides are unchecked, as are films of Sb, Bi and compounds.", "properties": {"work of adhesion": {"bar": "missed, with an error in a change of 1.21 J/m² where at most 0.45 was allowed, and 55% of signs right where 80% were needed", "least_change_taken_as_resolved": "1.3 J/m²"}}}, "warnings": ["This face's ending names its highest atoms, or an ionic crystal's highest cation, which needn't make up its whole outer plane."], "caution": "Some of these results are doubtful; see the notes after them.", "work_of_adhesion_J_per_m2": 1.95, "work_to_part_J_per_m2": 3.62, "work_to_part_before_sides_relax_J_per_m2": 3.74, "work_to_part_by_PET_MAD_J_per_m2": 2.92, "given_back_as_sides_relax_J_per_m2": {"film": 0.09, "ceramic": 0.03}, "contact_angle_degrees": 0, "metal_surface_energy_J_per_m2": 0.97, "ceramic_surface_energy_mean_of_both_faces_J_per_m2": 3.67, "first_layer_above_highest_ceramic_atom_angstrom": 2.39, "first_layer_to_nearest_ceramic_atom": {"Au–B": {"least_angstrom": 3.98, "mean_angstrom": 4.22, "film_atoms": 9, "film_atoms_near_the_least": 8, "near_means_within_angstrom": 0.35}, "Au–Sc": {"least_angstrom": 2.71, "mean_angstrom": 2.76, "film_atoms": 9, "film_atoms_near_the_least": 9, "near_means_within_angstrom": 0.35}}, "in_the_top_angstrom_of_a_cell_of_the_bare_face": "1 Sc", "area_angstrom2": 59.7, "film_principal_strains": [-0.045, -0.045], "angle_as_laid_between_film_shortest_in_plane_bond_and_face_shortest_repeat_degrees": 19.1, "k_mesh": [4, 4, 1], "crystals": ["ScB₂ is indexed in P6/mmm, with a = 3.139 Å, c = 3.518 Å, as DFT relaxed it. It started from the Crystallography Open Database's entry 1510831, which PET-MAD relaxed first."], "structure_relaxed_by_PET_MAD": {"cell_angstrom": [[-7.849, 2.719, 0.0], [1.57, -8.156, 0.0], [0.0, 0.0, 29.787]], "elements": ["B", "B", "B", "B", "B", "B", "B", "B", "B", "B", "B", "B", "B", "B", "Sc", "Sc", "Sc", "Sc", "Sc", "Sc", "Sc", "B", "B", "B", "B", "B", "B", "B", "B", "B", "B", "B", "B", "B", "B", "Sc", "Sc", "Sc", "Sc", "Sc", "Sc", "Sc", "B", "B", "B", "B", "B", "B", "B", "B", "B", "B", "B", "B", "B", "B", "Sc", "Sc", "Sc", "Sc", "Sc", "Sc", "Sc", "Au", "Au", "Au", "Au", "Au", "Au", "Au", "Au", "Au", "Au", "Au", "Au", "Au", "Au", "Au", "Au", "Au", "Au", "Au", "Au", "Au", "Au", "Au", "Au", "Au", "Au", "Au", "Au", "Au", "Au", "Au", "Au", "Au", "Au", "Au", "Au"], "positions_angstrom": [[-3.143, -3.626, 5.5], [-4.713, -0.907, 5.5], [-6.283, 1.812, 5.5], [-0.004, -3.626, 5.5], [-1.574, -0.907, 5.5], [-1.574, -6.345, 5.5], [-6.283, -3.626, 5.5], [-1.57, -4.535, 5.5], [-3.14, -1.816, 5.5], [-4.71, 0.903, 5.5], [-6.279, -1.816, 5.5], [-0.0, -1.816, 5.5], [-0.0, -7.254, 5.5], [-4.71, -4.535, 5.5], [-3.141, -5.439, 7.097], [-4.711, -2.72, 7.097], [-6.28, -0.002, 7.097], [-0.002, -5.439, 7.097], [-1.571, -2.72, 7.097], [-3.141, -0.002, 7.097], [-0.002, -0.002, 7.097], [-3.139, -3.625, 8.917], [-4.709, -0.906, 8.917], [-6.279, 1.812, 8.917], [-0.0, -3.625, 8.917], [-1.57, -0.906, 8.917], [-1.57, -6.344, 8.917], [-6.279, -3.625, 8.917], [-1.57, -4.531, 8.917], [-3.139, -1.812, 8.917], [-4.709, 0.906, 8.917], [-6.279, -1.812, 8.917], [-0.0, -1.812, 8.917], [-0.0, -7.25, 8.917], [-4.709, -4.531, 8.917], [-3.142, -5.433, 10.669], [-4.713, -2.717, 10.669], [-6.28, 0.006, 10.668], [-0.002, -5.438, 10.671], [-1.568, -2.714, 10.669], [-3.138, 0.002, 10.67], [-0.002, 0.004, 10.679], [-3.145, -3.619, 12.456], [-4.712, -0.906, 12.448], [-6.282, 1.827, 12.473], [0.004, -3.624, 12.455], [-1.56, -0.91, 12.478], [-1.574, -6.35, 12.458], [-6.292, -3.629, 12.479], [-1.571, -4.532, 12.45], [-3.136, -1.818, 12.456], [-4.706, 0.912, 12.454], [-6.288, -1.812, 12.457], [0.009, -1.803, 12.474], [-0.0, -7.261, 12.481], [-4.72, -4.524, 12.475], [-3.125, -5.405, 14.154], [-4.73, -2.682, 14.154], [-6.244, 0.011, 14.153], [-0.04, -5.431, 14.164], [-1.549, -2.747, 14.156], [-3.159, -0.036, 14.16], [1.581, -8.15, 14.235], [-5.179, -10.914, 16.663], [-6.378, -5.481, 17.058], [-10.49, -9.21, 16.617], [-5.95, -8.191, 16.596], [-11.663, -3.753, 16.602], [-7.923, -9.989, 16.52], [-11.063, -6.367, 16.514], [-8.919, -4.443, 16.642], [-8.518, -7.178, 16.62], [-6.925, -11.211, 19.271], [-7.996, -5.786, 19.399], [-4.298, -12.108, 19.407], [-7.455, -8.506, 19.241], [-5.342, -6.71, 19.404], [-9.533, -10.32, 19.254], [-4.83, -9.404, 19.235], [-10.586, -4.88, 19.215], [-10.067, -7.598, 19.216], [-10.099, -3.384, 21.92], [-9.576, -6.103, 21.92], [-7.483, -4.291, 21.92], [-9.053, -8.822, 21.92], [-6.96, -7.01, 21.92], [-4.867, -5.197, 21.92], [-6.436, -9.728, 21.92], [-4.344, -7.916, 21.92], [-3.82, -10.635, 21.92], [-5.39, -10.937, 24.287], [-6.436, -5.499, 24.287], [-10.622, -9.124, 24.287], [-5.913, -8.218, 24.287], [-11.669, -3.686, 24.287], [-8.006, -10.03, 24.287], [-11.146, -6.405, 24.287], [-9.053, -4.593, 24.287], [-8.53, -7.312, 24.287]]}, "structure_relaxed_by_DFT": {"cell_angstrom": [[-7.849, 2.719, 0.0], [1.57, -8.156, 0.0], [0.0, 0.0, 29.787]], "elements": ["B", "B", "B", "B", "B", "B", "B", "B", "B", "B", "B", "B", "B", "B", "Sc", "Sc", "Sc", "Sc", "Sc", "Sc", "Sc", "B", "B", "B", "B", "B", "B", "B", "B", "B", "B", "B", "B", "B", "B", "Sc", "Sc", "Sc", "Sc", "Sc", "Sc", "Sc", "B", "B", "B", "B", "B", "B", "B", "B", "B", "B", "B", "B", "B", "B", "Sc", "Sc", "Sc", "Sc", "Sc", "Sc", "Sc", "Au", "Au", "Au", "Au", "Au", "Au", "Au", "Au", "Au", "Au", "Au", "Au", "Au", "Au", "Au", "Au", "Au", "Au", "Au", "Au", "Au", "Au", "Au", "Au", "Au", "Au", "Au", "Au", "Au", "Au", "Au", "Au", "Au", "Au", "Au", "Au"], "positions_angstrom": [[-3.143, -3.626, 5.5], [-4.713, -0.907, 5.5], [-6.283, 1.812, 5.5], [-0.004, -3.626, 5.5], [-1.574, -0.907, 5.5], [-1.574, -6.345, 5.5], [-6.283, -3.626, 5.5], [-1.57, -4.535, 5.5], [-3.14, -1.816, 5.5], [-4.71, 0.903, 5.5], [-6.279, -1.816, 5.5], [-0.0, -1.816, 5.5], [-0.0, -7.254, 5.5], [-4.71, -4.535, 5.5], [-3.141, -5.439, 7.097], [-4.711, -2.72, 7.097], [-6.28, -0.002, 7.097], [-0.002, -5.439, 7.097], [-1.571, -2.72, 7.097], [-3.141, -0.002, 7.097], [-0.002, -0.002, 7.097], [-3.139, -3.625, 8.917], [-4.709, -0.906, 8.917], [-6.279, 1.812, 8.917], [0.0, -3.625, 8.917], [-1.57, -0.906, 8.917], [-1.57, -6.344, 8.917], [-6.279, -3.625, 8.917], [-1.57, -4.531, 8.917], [-3.139, -1.812, 8.917], [-4.709, 0.906, 8.917], [-6.279, -1.812, 8.917], [0.0, -1.812, 8.917], [0.0, -7.25, 8.917], [-4.709, -4.531, 8.917], [-3.141, -5.438, 10.655], [-4.711, -2.72, 10.655], [-6.28, 0.001, 10.655], [-0.0, -5.439, 10.656], [-1.57, -2.718, 10.655], [-3.139, -0.0, 10.656], [-0.001, -0.0, 10.662], [-3.144, -3.623, 12.452], [-4.71, -0.908, 12.435], [-6.282, 1.818, 12.46], [0.002, -3.625, 12.452], [-1.564, -0.908, 12.466], [-1.571, -6.35, 12.454], [-6.286, -3.63, 12.465], [-1.571, -4.533, 12.436], [-3.138, -1.817, 12.452], [-4.708, 0.908, 12.452], [-6.286, -1.815, 12.452], [0.003, -1.808, 12.463], [0.0, -7.258, 12.468], [-4.717, -4.531, 12.462], [-3.129, -5.416, 14.115], [-4.726, -2.696, 14.116], [-6.252, 0.003, 14.113], [-0.033, -5.435, 14.123], [-1.556, -2.746, 14.118], [-3.158, -0.032, 14.121], [1.578, -8.156, 14.184], [-5.182, -10.921, 16.589], [-6.368, -5.484, 16.951], [-10.485, -9.204, 16.555], [-5.934, -8.198, 16.537], [-11.651, -3.75, 16.537], [-7.915, -9.997, 16.422], [-11.056, -6.374, 16.415], [-8.919, -4.458, 16.583], [-8.503, -7.19, 16.558], [-6.93, -11.194, 19.191], [-7.997, -5.77, 19.314], [-4.303, -12.096, 19.319], [-7.46, -8.493, 19.163], [-5.347, -6.697, 19.32], [-9.536, -10.306, 19.181], [-4.834, -9.39, 19.143], [-10.591, -4.866, 19.131], [-10.072, -7.582, 19.139], [-10.097, -3.385, 21.77], [-9.574, -6.104, 21.77], [-7.481, -4.292, 21.77], [-9.05, -8.823, 21.77], [-6.958, -7.01, 21.77], [-4.865, -5.198, 21.77], [-6.434, -9.729, 21.77], [-4.341, -7.917, 21.77], [-3.818, -10.636, 21.77], [-5.388, -10.938, 24.137], [-6.434, -5.5, 24.137], [-10.62, -9.125, 24.137], [-5.911, -8.219, 24.137], [-11.667, -3.687, 24.137], [-8.004, -10.031, 24.137], [-11.144, -6.406, 24.137], [-9.05, -4.594, 24.137], [-8.527, -7.312, 24.137]]}, "work_of_adhesion_is_capped": "The calculated work to part is larger than the metal's own work of cohesion, so the work of adhesion is the latter. The work to part is the interface's, and a margin of under about 0.1 J/m² doesn't settle which would break first.", "notes_on_the_results": {"warnings": ["To fit the cell, the film's area is reduced by over 5%. The metal's surface energy is that strained film's. The comparison with measurements used unstrained ones, so it doesn't test this one.", "The work to part, the contact angle and any cap on the work of adhesion are the strained film's too. A thick film or a drop would shed the strain, and its values would need a less strained cell."]}, "run_times": ["search of a film's placings with PET-MAD (99 atoms): 62 s on 16 vCPUs (AMD EPYC).", "r²SCAN+rVV10 relaxation of a slab, 5 runs (36 to 99 atoms): 85 to 254 s each on 16 vCPUs (AMD EPYC, Intel Xeon).", "r²SCAN+rVV10 relaxation of a metal's crystal and slab, 2 runs (8 atoms): 27 to 87 s each on 16 vCPUs (Intel Xeon)."]}